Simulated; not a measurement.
{"formula": "Ba4MnN4", "space_group": "P-1", "property": "band gap", "method": {"name": "HSE06, without phonons or spin–orbit coupling", "program": "dft", "known_error": "In our tests on 44 magnetic insulators of 3d metals, HSE06 missed the measured gap, mostly an edge of absorption, by 0.7 eV on average, and was usually too wide."}, "notes": ["Whether the gap is direct is judged in the zone of the magnetic cell, which is twice as large as the crystal's primitive cell and folds its bands.", "HSE06 can hold up moments and open a false gap in a compound that is really a metal, as many with one d electron or a mixed valence are.", "The remaining notes are on the crystal's structure and ground state.", "r²SCAN can choose the wrong magnetic order, or give one to a crystal that really has none."], "caution": "The crystal's structure or ground state is in some doubt; see the notes after the results.", "values": {"band_gap_eV": 0.48, "gap_type": "indirect", "least_direct_gap_eV": 0.67}, "structure": {"cell": {"a": 6.377, "b": 7.14, "c": 9.307, "alpha": 104.04, "beta": 93.63, "gamma": 96.01}, "sites": [["Ba", "2i", 0.2392, 0.4165, 0.4368], ["Ba", "2i", 0.2368, 0.5173, 0.8933], ["Ba", "2i", 0.2506, 0.1109, 0.0833], ["Ba", "2i", 0.2585, 0.0264, 0.6274], ["Mn", "2i", 0.2034, 0.7768, 0.2617], ["N", "2i", 0.0305, 0.694, 0.3832], ["N", "2i", 0.0432, 0.7837, 0.0968], ["N", "2i", 0.3064, 0.0242, 0.3419], ["N", "2i", 0.3998, 0.6209, 0.2186]], "relaxed_in": "r²SCAN", "starting_structure": "a calculated one from the Alexandria database"}, "ground_state": {"method": "r²SCAN", "program": "dft", "energy_above_hull_meV_per_atom": 95, "band_gap_eV": 0.13, "magnetic_order": "antiferromagnetic", "kind_of_order_is_decided_in_this_method": false}, "notes_on_the_results": {"notes": ["The remaining notes are on the crystal's structure and ground state.", "The magnetic order is undecided, since the lowest states are too close to rank with confidence.", "Calculated moments can open a gap as narrow as this crystal's in one that is really a metal, as r²SCAN's do in TaSe₂, though a real gap may also be wider."]}, "run_times": {"this_property": ["HSE06 single point with band energies, 3 runs (36 atoms, 12 k-points, spin-polarised): from 82 s (bands at 9 k-points) to 3.6 min (bands at 7 k-points) on 32 vCPUs, summing to 6.3 min.", "PBEsol+U single point, 3 runs (36 atoms, 4 k-points, spin-polarised): 11 to 23 s each on 4 vCPUs (AMD EPYC), summing to 50 s.", "PBEsol+U search for the lowest filling of the orbitals (36 atoms, 4 k-points, spin-polarised, light settings): 3.6 min on 4 vCPUs (AMD EPYC).", "PBEsol+U single point (36 atoms, 4 k-points, spin-polarised): 45 s on 4 vCPUs (AMD EPYC).", "Together these used 3.7 vCPU-hours."]}}